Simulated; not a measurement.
{"formula": "RbAlF4", "space_group": "P4/mbm", "property": "elastic stiffness", "method": {"name": "r²SCAN, from the stresses under strains of about 1% with the atoms relaxed, at 0 K", "program": "dft", "known_error": "In our tests of r²SCAN on semiconductors and insulators without moments, the bulk modulus was typically 6% from the measured one (167 crystals), and the shear modulus 4%, mostly too high (57)."}, "notes": ["The constants are the independent ones, in Voigt's notation, with x along a and y in the plane of a and b.", "The first three moduli are a polycrystal's, as Hill's means of Reuss's and Voigt's bounds, and they give the sound speeds and the Debye temperature. The hydrostatic bulk modulus is a single crystal's, in the limit of zero pressure. The minimum conductivity is Cahill's estimate of what vibrations alone would carry in the same solid fully disordered, at high temperature, and isn't the crystal's.", "An elastically stable crystal can still have unstable vibrations.", "The remaining notes are on the crystal's structure and ground state.", "The gap of a halide in r²SCAN is typically 25 to 35% too narrow, by our tests."], "structure": {"cell": {"a": 5.112, "c": 6.287}, "sites": [["Rb", "2c", 0, 0.5, 0.5], ["Al", "2a", 0, 0, 0], ["F", "4e", 0, 0, 0.2804], ["F", "4g", 0.2054, 0.7054, 0]], "relaxed_in": "r²SCAN", "starting_structure": "a measured one from the Crystallography Open Database"}, "values": {"bulk_modulus_GPa": 51.6, "shear_modulus_GPa": 36.4, "young_modulus_GPa": 88.4, "poisson_ratio": 0.21, "elastically_stable": true, "elastic_constants_GPa": {"C11": 107, "C12": 29.3, "C13": 24.9, "C33": 93.8, "C44": 24.2, "C66": 72.1}, "density_g_per_cm3": 3.81, "hydrostatic_bulk_modulus_GPa": 51.5, "bulk_modulus_bounds_GPa": [51.5, 51.7], "shear_modulus_bounds_GPa": [33.5, 39.3], "universal_anisotropy_index": 0.87, "bulk_over_shear_modulus": 1.42, "young_moduli_along_x_y_z_GPa": [95.1, 95.1, 84.7], "linear_compressibilities_along_x_y_z_per_TPa": [5.98, 5.98, 7.49], "longitudinal_sound_speed_km_per_s": 5.13, "transverse_sound_speed_km_per_s": 3.09, "mean_sound_speed_km_per_s": 3.42, "debye_temperature_K": 425, "minimum_lattice_thermal_conductivity_W_per_m_K": 1.1}, "ground_state": {"method": "r²SCAN", "program": "dft", "energy_above_hull_meV_per_atom": 0, "magnetic_order": "none"}, "run_times": {"this_property": ["r²SCAN relaxation in a fixed cell for the elastic constants, 5 runs (12 atoms, 108 k-points): from 9 s (1 step) to 23 s (4 steps) on 4 vCPUs, summing to 76 s."]}}